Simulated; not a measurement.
{"formula": "TlNiPaS3", "space_group": "Cmcm", "property": "refractive index and optical absorption", "method": {"name": "r²SCAN by independent particles, moved to HSE06's gap, without excitons, local fields, phonons or spin–orbit coupling", "program": "dft", "known_error": "In our tests on 54 crystals with direct gaps over 1.2 eV, it missed the refractive index measured below the gap by 3% on average, while Abbe numbers were about a quarter too high, and absorption near the edge was often only half the measured."}, "notes": ["The onsets share the error of HSE06's gap. In our three tests on gaps that end in an empty f level, HSE06 without spin–orbit coupling lay 0 to 1.1 eV above the measured optical gap.", "The remaining notes are on the crystal's structure and ground state.", "Few compounds of Pa have been made, so a missing competing phase is likelier than usual.", "With spin–orbit coupling a gap in r²SCAN is usually too narrow, so it needn't be nearer the real one than the gap without."], "caution": "Some of these results are doubtful; see the notes after them.", "values": {"refractive_index_at_long_wavelengths": 3.08, "electronic_permittivity": 9.48, "refractive_index_at_589_nm": 3.79, "refractive_index_at_589_nm_by_polarisation": {"along a": 3.71, "along b": 3.19, "along c": 4.41}, "birefringence_at_long_wavelengths": 0.661, "birefringence_at_589_nm": 1.22, "abbe_number": null, "onset_of_direct_absorption_at_1_per_μm_eV": 1.57, "onset_above_band_gap_eV": 0.16, "onset_of_direct_absorption_at_10_per_μm_eV": 1.77, "direct_absorption_at_589_nm_per_μm": 22, "efficiency_of_an_ideal_solar_cell_0.5_μm_thick_by_direct_absorption_percent": 27.3}, "structure": {"cell": {"a": 3.88, "b": 14.194, "c": 10.068}, "sites": [["Tl", "4c", 0, 0.2563, 0.25], ["Ni", "4c", 0, 0.5296, 0.25], ["Pa", "4a", 0, 0, 0], ["S", "4c", 0, 0.9415, 0.25], ["S", "8f", 0, 0.378, 0.5679]], "relaxed_in": "r²SCAN", "starting_structure": "a calculated one from the Alexandria database"}, "ground_state": {"method": "r²SCAN", "program": "dft", "energy_above_hull_meV_per_atom": 0, "magnetic_order": "none"}, "notes_on_the_results": {"notes": ["Every transition is moved up by 0.86 eV, which makes the least direct gap 1.51 eV, as in HSE06. The band gap in HSE06 is 1.41 eV, and without phonons nothing is absorbed between the two.", "The transition across r²SCAN's least direct gap, at Γ, is forbidden or nearly so: its Kane energy 2|p|²/m is under 0.01 eV. The first transition at that point whose mean Kane energy is 1 eV or more lies 2.57 eV higher.", "Some polarisation reaches 1 per μm at 1.56 eV, and at 1.91 eV all of them do, a spread of 0.36 eV. By axis, it is first reached at 1.56 eV along a, 1.91 eV along b and 1.68 eV along c.", "Up to 9 eV, the mean ε₂, smoothed by 0.1 eV, has peaks of 9.8 at 2.4 eV, 8.2 at 5.1 eV, 9.1 at 5.9 eV and 9.7 at 6.6 eV.", "Light of 589 nm lies above the direct gap, so the index there is the real part of a complex one, which we haven't tested and which can change fast with the wavelength. The mean index doesn't rise from 656 nm to 486, where it is 3.63 and 2.74, so it has no Abbe number.", "Sunlight (AM1.5G) offers 32.3 mA/cm² above the band gap of 1.41 eV, of which a film 500 nm thick on a mirror, with no reflection at its front, absorbs 26.7 by direct transitions. With only the radiative loss of a perfect absorber with that gap, a film's efficiency would be 27.3%. That is as uncertain as the absorption near the edge.", "The shift exceeds the gap that it corrects, so the strength of the absorption near the edge is uncertain. If p, d or f levels of Tl and Pa form a band edge, spin–orbit coupling mixes them, which can brighten a weak or forbidden transition, though not one that parity forbids, and can shrink the spread between polarisations. r²SCAN misplaces the f levels of Pa, so the transitions from or to them are unreliable.", "Spin–orbit coupling, which is left out, narrows the least direct gap by 0.14 eV, and may move the onsets by as much.", "The remaining notes are on the crystal's structure and ground state.", "Without spin–orbit coupling, a narrow gap in r²SCAN of a compound of Sb, Te, Hg or Tl can be too wide as well as too narrow."]}, "run_times": {"this_property": ["HSE06 single point with band energies (12 atoms, 81 k-points, bands at 7 k-points): 4.9 min on 16 vCPUs (Intel Xeon).", "r²SCAN single point with independent-particle optics (12 atoms, 120 k-points, 60-point k-mesh for the optics, 148 bands, k·p interpolation between the k-points): 71 s on 4 vCPUs (AMD EPYC).", "r²SCAN single point with independent-particle optics (12 atoms, 120 k-points, 1 k-point for the optics, 52 empty bands): 27 s on 4 vCPUs (AMD EPYC).", "Together these used 85 vCPU-minutes."]}}